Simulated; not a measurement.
{"formula": "YMg3Co8", "space_group": "R3m", "property": "electric field gradients and quadrupole couplings", "method": {"name": "r²SCAN", "program": "dft", "known_error": "In our tests on 74 crystals, none a known magnet or with a U, 83 quadrupole couplings lay typically 10% from the measured ones, but small ones can be far off, and in four salts with nearly degenerate d orbitals Fe's Mössbauer splittings were mostly 1.6 to 3 times too large."}, "notes": ["The gradients are for atoms at rest. Vzz is the tensor's principal value of largest size. A coupling is the size of eQVzz/h, for the isotope's tabulated quadrupole moment Q (Stone, IAEA, INDC(NDS)-0833, 2021). A site's number counts its element's sites in the structure's order.", "The gradients are those of the magnetic state, whose order, uneven filling of the orbitals or slight distortion can give a site a gradient or an asymmetry that the structure's symmetry forbids. Where it makes a site's atoms differ, the largest is given. An NQR line leaves out the hyperfine field of that order, which would split it.", "The remaining notes are on the crystal's structure and ground state.", "r²SCAN puts the magnetic metals Cr, Fe and Co too low in energy beside many of their compounds, so one that has been made can seem unstable, most of all where that element is among its competing phases.", "r²SCAN can give a metal moments that are too large, or that the real one lacks, and can choose the wrong order."], "caution": "Some of these results are doubtful; see the notes after them.", "structure": {"cell": {"a": 4.908, "c": 23.99}, "sites": [["Y", "3a", 0, 0, 0], ["Mg", "3a", 0, 0, 0.1287], ["Mg", "3a", 0, 0, 0.4995], ["Mg", "3a", 0, 0, 0.6207], ["Co", "3a", 0, 0, 0.312], ["Co", "3a", 0, 0, 0.8139], ["Co", "9b", 0.1655, 0.8345, 0.3982], ["Co", "9b", 0.1685, 0.8315, 0.8946]], "relaxed_in": "r²SCAN", "starting_structure": "a calculated one from the Alexandria database"}, "values": {"sites": {"Y": {"Vzz_1e21_V_per_m2": -1.07, "asymmetry": 0.0}, "Mg1": {"Vzz_1e21_V_per_m2": -0.15, "asymmetry": 0.0, "isotope": "25Mg", "quadrupole_coupling_size_MHz": 0.734, "highest_NQR_line_MHz": 0.22}, "Mg2": {"Vzz_1e21_V_per_m2": 0.04}, "Mg3": {"Vzz_1e21_V_per_m2": 0.37, "asymmetry": 0.0, "isotope": "25Mg", "quadrupole_coupling_size_MHz": 1.77, "highest_NQR_line_MHz": 0.531}, "Co1": {"Vzz_1e21_V_per_m2": -1.28, "asymmetry": 0.0, "Vzz_axis": "along c", "isotope": "59Co", "quadrupole_coupling_size_MHz": 13.0, "highest_NQR_line_MHz": 2.8}, "Co2": {"Vzz_1e21_V_per_m2": -1.96, "asymmetry": 0.0, "Vzz_axis": "along c", "isotope": "59Co", "quadrupole_coupling_size_MHz": 19.9, "highest_NQR_line_MHz": 4.26}, "Co3": {"Vzz_1e21_V_per_m2": -2.3, "asymmetry": 0.66, "Vzz_axis": "at 20° to its shortest bond (to Co)", "isotope": "59Co", "quadrupole_coupling_size_MHz": 23.4, "highest_NQR_line_MHz": 4.78}, "Co4": {"Vzz_1e21_V_per_m2": -4.73, "asymmetry": 0.76, "Vzz_axis": "at 48° to its shortest bond (to Co)", "isotope": "59Co", "quadrupole_coupling_size_MHz": 48.1, "highest_NQR_line_MHz": 9.67}}}, "ground_state": {"method": "r²SCAN", "program": "dft", "energy_above_hull_meV_per_atom": 28, "magnetic_order": "ferromagnetic"}, "notes_on_the_results": {"notes": ["By Löwdin's projections, Co2's d orbitals hold 7.84 electrons, and dxy + dx²−y² − (dxz + dyz)/2 − dz² is +0.20, with z along the axis of Vzz; Co3's d orbitals hold 7.82 electrons, and dxy + dx²−y² − (dxz + dyz)/2 − dz² is +0.16, with z along the axis of Vzz; Co4's d orbitals hold 7.84 electrons, and dxy + dx²−y² − (dxz + dyz)/2 − dz² is +0.08, with z along the axis of Vzz. These counts move charge from anions to cations, so they compare only between sites with like neighbours, and to about 0.03 electron. A positive imbalance makes Vzz more positive, but uneven p orbitals, which aren't counted, often outweigh it.", "At Y, Mg1, Mg2 and Mg3, a coarser mesh of k-points may change the gradient by up to a quarter, or by 0.04 × 10²¹ V/m² where it is small.", "At Mg2 the asymmetry comes out as 0.00, and 25Mg's coupling and highest NQR line as 0.172 and 0.052 MHz. Only Vzz is given as a value, and it shows only that the gradient is near zero, since in a metal so small a one may be mostly the k-mesh's noise."]}, "run_times": {"this_property": ["r²SCAN single point with electric field gradients, 2 runs (12 atoms, spin-polarised): 47 s (500 k-points) and 2.1 min (1,323 k-points) on 16 vCPUs (AMD EPYC).", "r²SCAN single point (12 atoms, 500 k-points, spin-polarised): 62 s on 16 vCPUs (AMD EPYC).", "Together these used 63 vCPU-minutes."]}}